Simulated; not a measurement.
{"material": "amorphous SiO₂/largely crystalline HfO₂ with an oxide layer of Mo", "family": "dipole layers between amorphous silica and largely crystalline hafnia", "design": {"dopant": "Mo", "codopant": null, "share": 50}, "added_cations_1e14_per_cm2": {"Mo": 7.26}, "method": "Learned potentials made this structure. NEP89 quenched the two films, and PET-MAD relaxed them, and then, with every mass set to 25 u, melted the middle of the stack at 5000 K, held it at 3200 K for 4.5 ps, cooled it to 1400 K in 9 ps and then to 100 K, and relaxed it. r²SCAN at 500 eV (PAW, Γ point, dipole correction) then relaxed it for up to 12 steps, towards 0.12 eV/Å. Atoms tagged 0 stayed where the potentials put them, and those tagged 2 moved as one body. The undoped stacks' and crystalline oxides' values were calculated beforehand in the DFT code, with the same PAW files. A threshold shift is the vacuum step of a blank, which is the same stack with a layer of HfO₂, less this stack's.", "check_against_measurements": "This method missed its check: for six elements, differences between mean shifts were 0.32 V off, where 0.25 was allowed and predicting no change gives 0.44. That supports a large change's direction, and not its size. The other quantities are unchecked. No measured shift was compared for Mo.", "limits": "There is no silicon channel, gate metal or fixed charge, and the layer was put at the interface by hand. The potentials have no explicit long-range electrostatics. PET-MAD's energies favour large dipoles more than r²SCAN's do, so it probably exaggerates differences between layers. The slab's free faces can set its gap. The melt's height is fixed by an assumed volume for each oxide, which the added thickness mostly repeats.", "note": "This is one small glass. Its step scatters from glass to glass by 0.6 to 1.2 V, depending on the layer, so only the mean of many is a prediction. A state's shares are as the DFT code divides it among the atoms, and another division would give other shares.", "zero_of_the_shifts": "The blank only adds HfO₂ to HfO₂, which should shift nothing, yet its vacuum step lies 0.26 ± 0.05 V from that of the stack with no layer, for an unknown cause. So the zero of these shifts is unsure by about that much, and those from the blank were mostly more negative than the measured ones. This layer's mean shift is negative from the blank and positive from the stack with no layer, so the calculation doesn't show which way it moves a threshold.", "threshold_shift_of_all_cells_V": {"mean": -0.252, "standard_error": 0.083, "cells": 124, "mean_from_the_stack_with_no_layer": 0.008}, "r2SCAN": {"vacuum_step_hafnia_less_silica_eV": -1.388, "slab_gap_eV": 2.533, "highest_filled_state_shares": {"Si": 0.0, "O": 0.96, "Hf": 0.04, "Mo": 0.0}, "lowest_empty_state_shares": {"Si": 0.03, "O": 0.38, "Hf": 0.0, "Mo": 0.59}, "threshold_shift_V": -0.704, "largest_force_left_eV_per_angstrom": 0.11, "dopants": {"Mo": {"effective_coordination_number": 4.19, "oxygen_bond_angstrom": 1.811, "share_of_its_oxygens_on_Si": 0.18, "share_of_its_oxygens_on_Hf": 0.56}}, "Si_O_Si_bridges": 45, "oxygens_on_one_Si": 6, "O_O_bonds": 0}, "structure_from_the_learned_potentials": {"cell_angstrom": [10.5, 10.5, 31.0], "elements": "Si O Si Si Si O O O O Si O O Si O O O O O Si O O Si O O Si Si O Si O Si O O O O Si O O Si O Si O O O Si Si O Si Si Si O Si O O O Si O O O O O O O O Si O O O O O Si O O O Hf Hf Hf Hf Hf Hf O Hf O Hf O O O O O Hf Hf O O O O Hf O O O Hf O O O O O Hf O O O O Hf Hf Hf Hf O O O O O O O O Hf O Hf O O O Hf O O O O Hf O O O O Hf O Hf O O Hf O Mo O Mo O Mo O O O O O O Mo O O O O Mo O Mo Mo O O O O O O O O O O Mo O", "tags": "11110110001110111110001100100110001001000111100100111100011001000011011112122121111121212221122221111212121121221211221111211221112211222222122211111111111111111111111111111111", "positions_angstrom": [[9.371, 8.055, 11.811], [3.484, 8.685, 20.137], [6.542, 7.664, 11.913], [2.348, 7.438, 9.669], [8.864, 7.868, 6.477], [10.382, 2.188, 12.134], [1.642, 6.278, 10.61], [5.533, 2.681, 6.814], [7.373, 4.471, 6.174], [2.384, 2.802, 9.03], [1.76, 0.595, 11.464], [9.196, 3.762, 10.419], [5.269, 4.939, 11.884], [10.433, 10.126, 8.705], [4.633, 10.179, 10.692], [8.928, 1.221, 9.96], [9.208, 8.085, 10.214], [3.428, 1.817, 9.774], [7.937, 7.423, 9.485], [9.747, 3.645, 5.526], [7.304, 3.575, 8.618], [9.928, 2.061, 5.906], [6.267, 6.129, 12.303], [10.053, 6.672, 12.251], [4.35, 5.27, 8.934], [6.373, 3.944, 7.325], [2.398, 8.726, 10.666], [0.784, 9.171, 7.693], [3.167, 4.187, 8.815], [2.713, 4.273, 13.293], [2.508, 2.821, 12.575], [6.188, 0.344, 5.796], [8.029, 0.079, 7.641], [1.421, 7.861, 8.379], [1.397, 2.166, 11.601], [2.064, 2.247, 7.567], [4.922, 0.519, 8.148], [6.304, 2.083, 11.907], [10.311, 8.581, 6.556], [8.949, 4.845, 6.307], [3.718, 6.763, 9.014], [1.325, 5.045, 13.017], [7.953, 8.146, 12.531], [8.529, 4.479, 9.162], [4.762, 0.941, 9.696], [1.906, 10.106, 7.01], [2.13, 1.106, 6.433], [9.115, 2.319, 11.141], [5.07, 1.144, 6.648], [5.334, 5.141, 7.666], [4.86, 10.06, 12.289], [5.454, 8.608, 12.589], [5.965, 1.83, 10.333], [7.92, 5.843, 9.723], [7.746, 10.481, 6.035], [3.649, 1.097, 5.85], [9.071, 6.394, 5.802], [5.164, 4.93, 10.281], [5.729, 3.494, 12.42], [9.815, 1.931, 7.535], [0.899, 1.515, 5.435], [5.713, 0.848, 12.777], [9.45, 4.824, 7.864], [9.256, 0.728, 8.474], [8.181, 7.773, 7.962], [7.981, 8.925, 5.596], [3.83, 5.184, 12.568], [7.88, 2.148, 12.136], [8.751, 1.072, 5.318], [1.133, 6.377, 12.157], [6.605, 7.912, 10.285], [1.227, 2.879, 10.134], [3.397, 0.958, 20.128], [7.038, 9.159, 25.253], [5.289, 7.688, 20.219], [8.788, 6.574, 24.154], [5.286, 1.323, 24.151], [3.584, 4.839, 21.538], [5.286, 6.572, 24.155], [7.406, 9.762, 17.125], [6.932, 5.206, 21.525], [3.472, 3.483, 19.918], [8.956, 2.167, 20.225], [5.318, 9.006, 21.876], [1.785, 10.454, 25.622], [8.904, 1.065, 21.975], [0.041, 5.166, 23.675], [1.832, 3.741, 21.815], [0.037, 9.161, 25.254], [1.786, 6.573, 24.158], [0.034, 10.415, 23.67], [1.862, 10.175, 17.052], [0.166, 0.87, 19.977], [3.535, 10.41, 23.667], [0.037, 3.909, 25.256], [7.038, 2.436, 23.864], [1.784, 2.759, 25.679], [7.055, 1.463, 20.181], [3.002, 10.311, 15.306], [1.716, 1.059, 22.029], [10.495, 6.225, 20.061], [8.788, 8.01, 25.681], [2.374, 8.214, 15.62], [5.286, 10.451, 25.624], [6.92, 10.278, 21.458], [0.038, 7.692, 23.863], [9.085, 1.778, 18.163], [8.466, 3.898, 21.218], [8.785, 10.452, 25.628], [3.535, 10.095, 21.616], [8.788, 1.324, 24.153], [3.537, 9.159, 25.252], [0.088, 10.136, 21.581], [1.787, 8.013, 25.682], [8.98, 6.255, 22.043], [3.499, 6.097, 19.878], [7.039, 10.409, 23.668], [3.536, 7.685, 23.866], [5.143, 6.308, 22.018], [1.816, 6.243, 21.972], [5.065, 5.626, 16.936], [5.09, 2.114, 20.081], [0.036, 2.443, 23.861], [1.789, 2.291, 20.322], [8.614, 7.619, 18.633], [7.038, 7.686, 23.864], [8.784, 5.201, 25.625], [1.866, 7.517, 20.388], [0.091, 3.435, 20.061], [1.46, 2.136, 17.981], [5.287, 2.759, 25.678], [3.533, 5.158, 23.672], [0.022, 4.835, 21.55], [5.228, 1.047, 21.954], [7.034, 5.16, 23.67], [3.536, 2.436, 23.864], [5.285, 5.2, 25.628], [3.535, 3.908, 25.255], [8.788, 2.76, 25.681], [1.784, 1.325, 24.15], [5.451, 3.769, 21.437], [5.287, 8.01, 25.678], [7.037, 3.907, 25.253], [1.787, 5.202, 25.634], [2.166, 3.354, 16.358], [6.394, 9.413, 19.68], [1.187, 8.382, 16.901], [1.781, 7.464, 18.242], [4.671, 4.901, 18.386], [5.193, 0.769, 18.339], [0.139, 8.655, 20.101], [10.1, 9.602, 17.48], [1.778, 8.988, 21.899], [0.618, 3.87, 15.995], [8.704, 9.1, 21.412], [1.651, 9.493, 12.395], [5.056, 8.101, 18.119], [3.521, 10.04, 13.207], [10.375, 1.285, 15.854], [8.88, 9.378, 14.803], [0.033, 0.971, 17.483], [5.925, 5.662, 19.551], [8.569, 8.491, 16.195], [5.694, 9.717, 17.692], [7.266, 7.144, 20.742], [7.465, 7.295, 15.763], [1.305, 10.071, 14.041], [4.794, 9.875, 16.084], [10.25, 7.452, 16.264], [2.812, 1.733, 15.654], [2.857, 4.454, 17.589], [10.351, 9.318, 12.067], [3.03, 4.156, 14.863], [5.528, 3.352, 18.366], [9.07, 7.513, 20.273], [1.811, 7.679, 12.891]]}, "structure_after_r2SCAN": {"cell_angstrom": [10.5, 10.5, 31.0], "elements": "Si O Si Si Si O O O O Si O O Si O O O O O Si O O Si O O Si Si O Si O Si O O O O Si O O Si O Si O O O Si Si O Si Si Si O Si O O O Si O O O O O O O O Si O O O O O Si O O O Hf Hf Hf Hf Hf Hf O Hf O Hf O O O O O Hf Hf O O O O Hf O O O Hf O O O O O Hf O O O O Hf Hf Hf Hf O O O O O O O O Hf O Hf O O O Hf O O O O Hf O O O O Hf O Hf O O Hf O Mo O Mo O Mo O O O O O O Mo O O O O Mo O Mo Mo O O O O O O O O O O Mo O", "tags": "11110110001110111110001100100110001001000111100100111100011001000011011112122121111121212221122221111212121121221211221111211221112211222222122211111111111111111111111111111111", "positions_angstrom": [[9.346, 8.013, 11.812], [3.541, 8.302, 20.08], [6.518, 7.586, 11.891], [2.34, 7.412, 9.663], [8.864, 7.868, 6.477], [10.367, 2.147, 12.126], [1.625, 6.23, 10.571], [5.533, 2.681, 6.814], [7.373, 4.471, 6.174], [2.384, 2.802, 9.03], [1.716, 0.512, 11.466], [9.197, 3.742, 10.416], [5.236, 4.88, 11.881], [10.433, 10.126, 8.705], [4.609, 10.149, 10.666], [8.907, 1.207, 9.961], [9.178, 8.119, 10.218], [3.424, 1.814, 9.784], [7.936, 7.415, 9.481], [9.747, 3.645, 5.526], [7.304, 3.575, 8.618], [9.928, 2.061, 5.906], [6.237, 6.06, 12.31], [10.02, 6.604, 12.179], [4.35, 5.27, 8.934], [6.373, 3.944, 7.325], [2.406, 8.672, 10.689], [0.784, 9.171, 7.693], [3.167, 4.187, 8.815], [2.675, 4.187, 13.248], [2.5, 2.741, 12.525], [6.188, 0.344, 5.796], [8.029, 0.079, 7.641], [1.421, 7.861, 8.379], [1.373, 2.085, 11.57], [2.064, 2.247, 7.567], [4.922, 0.519, 8.148], [6.294, 2.033, 11.908], [10.311, 8.581, 6.556], [8.949, 4.845, 6.307], [3.718, 6.763, 9.014], [1.291, 4.963, 12.964], [7.92, 8.068, 12.516], [8.537, 4.47, 9.163], [4.751, 0.928, 9.694], [1.906, 10.106, 7.01], [2.13, 1.106, 6.433], [9.098, 2.302, 11.143], [5.07, 1.144, 6.648], [5.334, 5.141, 7.666], [4.857, 9.997, 12.254], [5.421, 8.533, 12.546], [5.967, 1.791, 10.331], [7.959, 5.84, 9.739], [7.746, 10.481, 6.035], [3.649, 1.097, 5.85], [9.071, 6.394, 5.802], [5.158, 4.905, 10.278], [5.672, 3.426, 12.411], [9.815, 1.931, 7.535], [0.899, 1.515, 5.435], [5.731, 0.766, 12.752], [9.45, 4.824, 7.864], [9.256, 0.728, 8.474], [8.181, 7.773, 7.962], [7.981, 8.925, 5.596], [3.788, 5.124, 12.55], [7.866, 2.14, 12.142], [8.751, 1.072, 5.318], [1.098, 6.301, 12.112], [6.577, 7.854, 10.267], [1.21, 2.83, 10.116], [3.432, 0.584, 20.049], [7.075, 8.76, 25.173], [5.349, 7.33, 20.121], [8.825, 6.176, 24.074], [5.323, 0.924, 24.072], [3.616, 4.466, 21.462], [5.323, 6.174, 24.076], [7.495, 9.371, 17.08], [6.958, 4.828, 21.442], [3.506, 3.113, 19.843], [8.988, 1.8, 20.151], [5.38, 8.638, 21.793], [1.822, 10.055, 25.543], [8.958, 0.686, 21.89], [0.078, 4.768, 23.595], [1.873, 3.359, 21.742], [0.074, 8.763, 25.174], [1.823, 6.174, 24.079], [0.07, 10.017, 23.59], [1.906, 9.929, 17.008], [0.212, 0.491, 19.879], [3.572, 10.012, 23.588], [0.074, 3.511, 25.176], [7.075, 2.038, 23.784], [1.821, 2.361, 25.6], [7.089, 1.107, 20.133], [3.082, 10.097, 15.296], [1.752, 0.676, 21.946], [10.545, 5.849, 19.982], [8.825, 7.612, 25.601], [2.528, 8.003, 15.578], [5.323, 10.053, 25.545], [6.969, 9.907, 21.383], [0.075, 7.293, 23.784], [9.104, 1.418, 18.108], [8.494, 3.538, 21.127], [8.822, 10.054, 25.549], [3.581, 9.72, 21.54], [8.825, 0.925, 24.074], [3.574, 8.761, 25.172], [0.13, 9.766, 21.497], [1.824, 7.614, 25.603], [9.029, 5.889, 21.952], [3.53, 5.718, 19.801], [7.076, 10.011, 23.588], [3.573, 7.287, 23.787], [5.178, 5.933, 21.935], [1.852, 5.861, 21.891], [5.069, 5.27, 16.862], [5.124, 1.741, 19.996], [0.073, 2.045, 23.781], [1.828, 1.921, 20.242], [8.707, 7.223, 18.556], [7.075, 7.287, 23.785], [8.821, 4.803, 25.546], [1.905, 7.158, 20.314], [0.124, 3.06, 20.007], [1.457, 1.848, 17.91], [5.324, 2.361, 25.598], [3.57, 4.76, 23.592], [0.071, 4.465, 21.472], [5.256, 0.671, 21.873], [7.071, 4.761, 23.59], [3.573, 2.038, 23.785], [5.322, 4.802, 25.548], [3.572, 3.509, 25.176], [8.825, 2.362, 25.602], [1.821, 0.926, 24.07], [5.491, 3.402, 21.343], [5.324, 7.612, 25.599], [7.074, 3.509, 25.174], [1.824, 4.804, 25.555], [2.158, 3.124, 16.288], [6.479, 9.033, 19.601], [1.291, 8.102, 16.831], [1.857, 7.177, 18.183], [4.688, 4.553, 18.32], [5.275, 0.399, 18.298], [0.173, 8.28, 20.046], [10.185, 9.244, 17.401], [1.825, 8.611, 21.822], [0.588, 3.586, 15.952], [8.739, 8.716, 21.338], [1.645, 9.408, 12.415], [5.101, 7.757, 18.026], [3.527, 9.968, 13.18], [10.382, 1.001, 15.806], [8.926, 9.001, 14.782], [0.079, 0.652, 17.421], [5.966, 5.304, 19.464], [8.69, 8.105, 16.18], [5.774, 9.362, 17.617], [7.314, 6.767, 20.662], [7.614, 6.875, 15.772], [1.344, 9.929, 14.093], [4.893, 9.602, 16.017], [10.407, 7.126, 16.164], [2.878, 1.521, 15.64], [2.842, 4.172, 17.558], [10.336, 9.251, 12.126], [2.976, 3.997, 14.816], [5.522, 2.994, 18.267], [9.11, 7.126, 20.213], [1.774, 7.582, 12.879]]}, "run_times": ["melt and quench of 2 cells with the learned potential PET-MAD, 64 runs (176 atoms): 2,245 to 7,920 s each on 4 vCPUs (AMD EPYC, Intel Xeon).", "r²SCAN relaxation, 128 runs (176 atoms): 134 to 1,519 s each on 16 vCPUs (AMD EPYC, Intel Xeon).", "HSE06 single point, 4 runs (176 atoms): 613 to 1,022 s each on 16 vCPUs (AMD EPYC, Intel Xeon)."]}